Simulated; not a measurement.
{"formula": "FeAl2", "space_group": "I4/mmm", "property": "Raman spectrum", "method": {"name": "harmonic modes at Γ, from force constants by displacements in r²SCAN", "program": "The DFT code, with our own scripts for the modes and their symmetries", "known_error": "In our tests on 8 metals, half of 23 measured Raman lines were met within 2.1%, but three were 13 to 15% off."}, "notes": ["The lines' areas aren't calculated.", "The magnetic order has less symmetry than the atoms, and the modes are averaged over its domains, so any splitting that it causes is left out.", "Scattering by magnons is left out.", "The k-points can move a metal's low modes far: in our tests a denser mesh raised one by half in one metal, and made a large imaginary one real in another.", "The remaining notes are on the crystal's structure and ground state.", "r²SCAN can give a metal moments that are too large, or that the real one lacks, and can choose the wrong order."], "caution": "Some of these results are doubtful; see the notes after them.", "values": {"lines_allowed_by_symmetry": 2, "strongest_line_cm-1": null, "strongest_line_percent_of_area": null, "strongest_line_efficiency_1e-9_per_cm_per_sr": null, "total_efficiency_1e-9_per_cm_per_sr": null, "lines": [{"frequency_cm-1": 335, "symmetry": "Eg", "kinetic_energy_and_motion": "Al 100%"}, {"frequency_cm-1": 472, "symmetry": "A1g", "kinetic_energy_and_motion": "Al 100%"}], "optical_modes_by_where_symmetry_allows_them": {"Raman": "A1g + Eg", "infrared": "A2u + Eu"}}, "structure": {"cell": {"a": 2.998, "c": 8.444}, "sites": [["Fe", "2a", 0, 0, 0], ["Al", "4e", 0, 0, 0.3462]], "relaxed_in": "r²SCAN", "starting_structure": "a calculated one, made by putting other elements into a structure from the Materials Project or the Crystallography Open Database and relaxing it with the learned potential PET-OMat"}, "ground_state": {"method": "r²SCAN", "program": "dft", "energy_above_hull_meV_per_atom": 0, "magnetic_order": "antiferromagnetic"}, "notes_on_the_results": {"notes": ["In r²SCAN the crystal has no gap, so any laser would be in resonance.", "A separate calculation of its harmonic spectrum, by frozen waves, found no imaginary mode at its own wavevectors.", "The remaining notes are on the crystal's structure and ground state.", "Learned potentials relaxed some other structures of this formula and put them higher, and DFT didn't calculate them, so one may still be lower."]}, "run_times": {"this_property": ["r²SCAN finite-difference Γ-point phonons with their ground state (6 atoms, 1,152 k-points, spin-polarised): 2.2 min on 16 vCPUs (AMD EPYC)."]}}